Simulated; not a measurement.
{"formula": "Ba2BiFeS5", "space_group": "Pnma", "property": "orbital make-up of the electronic states", "method": {"name": "r²SCAN+rVV10, with Löwdin's projections of the states", "program": "our DFT code", "known_error": "In our tests on 61 crystals, our DFT code and VASP agreed within 0.05 eV on a centre and 1 point on a share nine times in ten, but another choice of orbitals often changes a share by 10 to 60% of itself, and typically moves a centre by 0.1 eV, or by 0.3 for an early metal's d and 0.7 for a metal's p."}, "notes": ["Our DFT code projects the states on free atoms' orbitals, made orthogonal by Löwdin's method, and our own script averages over energy, so counts and shares are approximate.", "A shell's centre is the mean energy of the middle 80% of its filled states, over all its element's atoms, and its marks are the means around their 10% and 90% points. Its count includes its share of the bonds, so a formally empty shell has one too.", "Energies are from the valence-band top, and states are counted down to −12 eV, or −17 for Ba 5p, Bi 6s, Bi 6p and S 3p. A shell may have gaps between its marks, so its centre is a mean and needn't be a level. Weight in a distant band can pull a mark far out, and the centre too.", "The shares of the highest filled and the lowest empty state are means over any states that are degenerate with them. Those within 0.3 eV can differ, since a flatter band nearby can outweigh that state.", "The rest of the states lies in shells that aren't named, such as most elements' outer s, or in no orbital, as between the atoms. Most metals' empty p shells aren't projected on, so their neighbours' counts and shares take in part of that weight.", "The empty d shell of Ba is projected on for the shares, and not for the counts.", "The d shell of Ba is wide enough to take in part of the neighbours' states, so its weight in the filled states can be too high.", "These states are calculated without spin–orbit coupling, which would split Ba 5p and Bi 6p.", "The remaining notes are on the crystal's structure and ground state.", "Without a U, the gap in r²SCAN+rVV10 of a compound with moments on an open d shell can be several times too narrow.", "r²SCAN+rVV10 can choose the wrong magnetic order, or give one to a crystal that really has none."], "values": {"filled_shells": {"Ba 5p": {"electrons_per_atom": 6.0, "centre_eV": -12.11, "lower_mark_eV": -12.9, "upper_mark_eV": -11.2}, "Bi 6s": {"electrons_per_atom": 1.9, "centre_eV": -10.08, "lower_mark_eV": -13.7, "upper_mark_eV": -3.8}, "Bi 6p": {"electrons_per_atom": 2.2, "centre_eV": null, "lower_mark_eV": null, "upper_mark_eV": -1.5}, "Fe 3d": {"electrons_per_atom": 6.2, "centre_eV": -3.66, "lower_mark_eV": -4.7, "upper_mark_eV": -1.0}, "S 3p": {"electrons_per_atom": 5.0, "centre_eV": -1.99, "lower_mark_eV": -4.2, "upper_mark_eV": -0.6}}, "shares_within_0.3_eV_of_the_valence_band_top_percent": {"S 3p": 76, "Fe 3d": 14, "Bi 6s": 2, "Bi 6p": 2, "Ba 5d": 2, "the rest": 3}, "shares_within_0.3_eV_of_the_conduction_band_bottom_percent": {"Fe 3d": 68, "S 3p": 17, "Bi 6p": 6, "Ba 5d": 4, "the rest": 5}, "shares_of_the_highest_filled_state_percent": {"S 3p": 78, "Fe 3d": 13, "Bi 6s": 2, "Bi 6p": 2, "Ba 5d": 1, "the rest": 3}, "shares_of_the_lowest_empty_state_percent": {"Fe 3d": 52, "S 3p": 25, "Bi 6p": 12, "Ba 5d": 6, "the rest": 5}}, "structure": {"cell": {"a": 12.099, "b": 8.896, "c": 8.831}, "sites": [["Ba", "8d", 0.1773, 0.0098, 0.1138], ["Bi", "4c", 0.4855, 0.25, 0.9625], ["Fe", "4c", 0.4048, 0.25, 0.3265], ["S", "4c", 0.0043, 0.25, 0.9651], ["S", "4c", 0.2243, 0.25, 0.3819], ["S", "4c", 0.2857, 0.25, 0.8695], ["S", "8d", 0.0549, 0.5466, 0.6809]], "relaxed_in": "r²SCAN+rVV10", "starting_structure": "a measured one from the Crystallography Open Database"}, "ground_state": {"method": "r²SCAN+rVV10", "program": "our DFT code", "energy_above_hull_meV_per_atom": 0, "magnetic_order": "antiferromagnetic"}, "notes_on_the_results": {"notes": ["Part of Bi 6p lies far down, among the s bands, which pull its lower mark down to −12.1 eV, and can pull its centre too, which comes out at −4.26 eV, so neither is given as a value.", "The highest energy at which Ba 5p holds most of the states is −11.82 eV, with no empty range between that and the next filled states."]}, "run_times": {"this_property": ["Our DFT code, r²SCAN+rVV10 single point with density of states, 2 runs (72 atoms, 3×3×3 k-mesh, 112-point k-mesh for the density of states, spin-polarised): 21 to 23 min each on 16 vCPUs (AMD EPYC).", "Of these, the runs added for the analysis of the shells (methods run: r²SCAN+rVV10) used 5.6 vCPU-hours.", "Of these, the runs added for the analysis of the band edges (methods run: r²SCAN+rVV10) used 6.1 vCPU-hours.", "A calculation may also rest on runs that weren't added for it."]}}